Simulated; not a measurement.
{"formula": "KPt5Ge2", "space_group": "Immm", "property": "relaxed structure and formation energy", "method": {"name": "r²SCAN", "program": "our DFT code", "known_error": "On alloys and other crystals with few anions or none in our tests, it missed measured formation enthalpies by 0.05 eV per atom and volumes by 1.5% on average. Its competing phases and elements may have used any of our builds. Put on one zero, their energies agreed within 0.13 meV per atom in nine of ten, but about one magnetic run in fifty ended in another state."}, "notes": ["A learned potential took the relaxation's first steps, and DFT finished it. No distortion of lower symmetry was looked for, except any that an order of spins or orbitals brings, so the crystal may be unstable against one.", "The values with spin–orbit coupling rest on a further run, with no atom moved. All the others leave it out. In our tests on six compounds, our DFT code and VASP differed by 0.01 eV per atom on average in the coupling's effect on the formation energy.", "The hull is built from a list of measured and predicted phases of these elements, in the same method. Most of those were relaxed by a learned potential and then loosely by DFT, which in a few left the potential's cell as it was.", "In our tests the cohesive energies of 22 transition metals missed by 0.4 eV per atom on average, and a compound carries its elements' errors in proportion.", "The states at the Fermi level are averaged over about 0.1 eV.", "A label such as Pt1 counts that element's sites, in the structure's order.", "The formation energy is relative to bcc K, fcc Pt and diamond Ge.", "Our list of phases has no other structure of this formula, so none was compared."], "structure": {"cell": {"a": 3.959, "b": 7.245, "c": 9.888}, "sites": [["K", "2a", 0, 0, 0], ["Pt", "2d", 0.5, 0, 0.5], ["Pt", "8l", 0, 0.1923, 0.3492], ["Ge", "4j", 0.5, 0, 0.2513]], "relaxed_in": "r²SCAN", "before_relaxation": {"source": "a calculated one from the Open Quantum Materials Database", "space_group": "Immm", "cell": {"a": 3.99, "b": 7.315, "c": 9.981}, "sites": [["K", "2a", 0, 0, 0], ["Pt", "2d", 0.5, 0, 0.5], ["Pt", "8l", 0, 0.1922, 0.3495], ["Ge", "4j", 0.5, 0, 0.2511]]}}, "values": {"formation_energy_eV_per_atom": -0.417, "energy_above_hull_meV_per_atom": 1, "cohesive_energy_eV_per_atom": 5.04, "band_gap_eV": 0.0, "states_at_fermi_level_per_eV_per_atom": 0.38, "unenhanced_sommerfeld_coefficient_mJ_per_K2_per_mol_of_atoms": 0.89, "density_g_per_cm3": 13.58, "volume_Å3_per_atom": 17.73, "magnetic_order": "none", "formation_energy_with_spin_orbit_eV_per_atom": -0.379, "band_gap_with_spin_orbit_eV": 0.0, "states_at_fermi_level_with_spin_orbit_per_eV_per_atom": 0.38, "dimensions_of_bonding": 3, "is_polar": false, "nearest_neighbours_Å": {"Pt–Ge": 2.44, "K–Ge": 3.18}, "neighbours": {"K": "4 Ge at 3.18 Å and 14 Pt (8 at 3.33, 2 at 3.62 and 4 at 3.72 Å)", "Pt1": "2 Ge at 2.46 Å (180° apart), 8 Pt at 2.84 Å and 2 K at 3.62 Å", "Pt2": "3 Ge (1 at 2.44 and 2 at 2.61 Å), 6 Pt at 2.79 to 2.98 Å and 2 K at 3.33 Å", "Ge": "7 Pt (2 at 2.44, 1 at 2.46 and 4 at 2.61 Å) and 2 K at 3.18 Å"}, "shortest_distances_of_other_pairs_Å": {"K–K": 3.96, "Ge–Ge": 3.96}, "lowest_mixture_of_other_formulas": [{"formula": "Pt2Ge", "space_group": "I4/mmm", "share_of_atoms": 0.375, "formation_energy_eV_per_atom": -0.428, "structure_is_by_analogy": true}, {"formula": "KPt5Ge3", "space_group": "Cmcm", "share_of_atoms": 0.375, "formation_energy_eV_per_atom": -0.474, "structure_is_from": "Alexandria"}, {"formula": "KPt2", "space_group": "P-1", "share_of_atoms": 0.25, "formation_energy_eV_per_atom": -0.321, "structure_is_from": "our own calculations"}], "energy_above_that_mixture_meV_per_atom": 1}, "notes_on_the_results": {"notes": ["The relaxed crystal is itself among the listed phases, one from OQMD.", "No lower state came from starting with parallel spins."]}, "run_times": {"relaxation_and_ground_state": ["The learned potential PET-MAD, first guess at the structure, which DFT may not use (8 atoms): 15 s on 4 vCPUs (AMD EPYC).", "Our DFT code, r²SCAN single point, 5 runs (8 atoms): from 9 s (288 k-points, light settings) to 25 s (640 k-points) on 4 vCPUs (Intel Xeon), summing to 81 s.", "Our DFT code, r²SCAN relaxation (8 atoms, 288 k-points, 6 steps): 10 s on 16 vCPUs (Intel Xeon).", "Our DFT code, r²SCAN single point with band energies (8 atoms, 320 k-points, bands at 286 k-points): 15 s on 16 vCPUs (Intel Xeon).", "Our DFT code, r²SCAN single point with density of states (8 atoms, 135 k-points, 1,080-point k-mesh for the density of states): 21 s on 4 vCPUs (Intel Xeon).", "Our DFT code, r²SCAN+SOC single point with density of states (8 atoms, 135 k-points, 1,080-point k-mesh for the density of states): 36 s on 16 vCPUs (Intel Xeon).", "Together these used 24 vCPU-minutes."]}}